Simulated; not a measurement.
{"formula": "Fe17O18", "space_group": "P-1", "property": "effective masses", "method": {"name": "r²SCAN+U without spin–orbit coupling or phonons, as the bare bands' conductivity masses, averaged over each edge's carriers at 300 K", "program": "The DFT code and BoltzTraP2 26.3.1"}, "notes": ["A carrier's mass is the harmonic mean over directions.", "The distance to the next band is the least at one k-point, among the states within 0.1 eV of the edge.", "The moments are held in their order, which a real crystal may have lost at 300 K. Another order, even of nearly the same energy, can halve or double a heavy mass.", "Values are capped at 50 mₑ. A heavier mass is only rough, and the interpolation's noise can make it far too light.", "The calculated cell is nearly 36 copies of a smaller one. That folds the bands, so the next band can be the same one, brought from another wavevector.", "These masses can depend strongly on the U, and with the same U two codes differed by a quarter in one of our tests. Real carriers in such a crystal may hop as small polarons, which are left out.", "The remaining notes are on the crystal's structure and ground state.", "In our tests on oxides, the gap in r²SCAN with a U missed measured ones by 0.5 eV on average, and was about as often too wide as too narrow.", "r²SCAN+U can choose the wrong magnetic order, or give one to a crystal that really has none."], "caution": "Some of these results are doubtful; see the notes after them.", "structure": {"cell": {"a": 6.785, "b": 8.057, "c": 8.14, "alpha": 110.88, "beta": 95.08, "gamma": 114.78}, "sites": [["Fe", "1a", 0, 0, 0], ["Fe", "2i", 0.0214, 0.3376, 0.336], ["Fe", "2i", 0.1691, 0.7287, 0.0562], ["Fe", "2i", 0.1808, 0.3973, 0.7178], ["Fe", "2i", 0.1785, 0.0604, 0.3962], ["Fe", "2i", 0.3317, 0.1078, 0.7823], ["Fe", "2i", 0.3343, 0.4488, 0.1171], ["Fe", "2i", 0.3365, 0.7698, 0.4476], ["Fe", "2i", 0.4984, 0.8208, 0.8255], ["O", "2i", 0.0688, 0.8533, 0.5094], ["O", "2i", 0.0878, 0.5505, 0.1999], ["O", "2i", 0.1061, 0.2118, 0.865], ["O", "2i", 0.2271, 0.2209, 0.2378], ["O", "2i", 0.2231, 0.5805, 0.5972], ["O", "2i", 0.2545, 0.907, 0.9201], ["O", "2i", 0.4036, 0.6273, 0.9602], ["O", "2i", 0.4132, 0.311, 0.6561], ["O", "2i", 0.4406, 0.9838, 0.3132]], "relaxed_in": "r²SCAN+U (U = 2.5 eV on Fe)", "starting_structure": "a calculated one from the Materials Project"}, "values": {"electron_mass_mₑ": "over 50", "electron_masses_by_direction_mₑ": {"at 7° from the normal to the ac plane": "over 50", "along c": "over 50", "at 8° from a": "over 50"}, "electron_density_of_states_mass_mₑ": 21, "effective_density_of_conduction_states_at_300_K_per_cm3": 2.5e+21, "distance_to_the_next_conduction_band_of_its_spin_eV": 0.0, "hole_mass_mₑ": "over 50", "hole_masses_by_direction_mₑ": {"at 20° from [110]": "over 50", "at 2° from [1−10]": "over 50", "at 15° from the normal to the ab plane": "over 50"}, "hole_density_of_states_mass_mₑ": 26, "effective_density_of_valence_states_at_300_K_per_cm3": 3.3e+21, "distance_to_the_next_valence_band_of_its_spin_eV": 0.0}, "ground_state": {"method": "r²SCAN+U", "program": "dft", "energy_above_hull_meV_per_atom": 32, "magnetic_order": "antiferromagnetic", "kind_of_order_is_decided_in_this_method": false}, "notes_on_the_results": {"notes": ["Electrons: 140 mₑ at 7° from the normal to the ac plane, 180 along c and 290 at 8° from a, with a harmonic mean of 180. Their density-of-states mass, with all bands and valleys, is 21.2 mₑ. At the edge's own wavevector, the next band of its spin lies 0.03 eV higher. Among the states within 0.1 eV of the edge, that vertical distance falls to zero.", "Holes: 100 mₑ at 20° from [110], 210 at 2° from [1−10] and 310 at 15° from the normal to the ab plane, with a harmonic mean of 170. Their density-of-states mass, with all bands and valleys, is 25.6 mₑ. At the edge's own wavevector, the next band of its spin lies 0.02 eV lower. Among the states within 0.1 eV of the edge, that vertical distance falls to zero.", "The interpolation failed our checks on a uniform k-mesh of 75 points, so these masses are from one of 576, with any finer points near the band edges.", "The remaining notes are on the crystal's structure and ground state.", "Started from a learned potential's guess instead, DFT relaxes the crystal into another form, with space group P-1 and 10.41 Å³ per atom, which is 6 meV per atom lower, and which the energy above the hull doesn't count.", "The lowest calculated mixture of competing phases rests on the fitted energy of Fe, with which that metal's compounds are usually off by 0.1 eV for each of its atoms, and seldom by over 0.3. Alloys and other metal-rich compounds of Fe are left out in r²SCAN+U, and one of them might lower the mixture."], "on_the_method": {"known_error": "We have no test on magnets or on bands as narrow as its electrons' and holes', whose masses depend strongly on the functional and the U, and whose real carriers often hop as small polarons."}}, "run_times": {"this_property": ["r²SCAN+U single point with band energies, 22 runs (70 atoms, 60 k-points, spin-polarised): from 2.7 min (bands at 38 k-points) to 10 min (bands at 160 k-points) on 16 vCPUs (AMD EPYC), summing to 2.6 h.", "BoltzTraP2, band interpolation and Boltzmann transport, 3 runs (70 atoms, 42 bands): from 8 s (38 irreducible k-points) to 18 s (931 irreducible k-points) on 4 vCPUs (AMD EPYC), summing to 36 s.", "Together these used 41 vCPU-hours."]}}